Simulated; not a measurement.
{"formula": "RbClF2", "space_group": "P6_3/mmc", "property": "band gap", "method": {"name": "HSE06, without phonons or spin–orbit coupling, but for the values that name the coupling", "program": "dft"}, "caution": "The crystal's structure or ground state is in some doubt; see the notes after the results.", "structure": {"cell": {"a": 4.633, "c": 11.142}, "sites": [["Rb", "2a", 0, 0, 0], ["Cl", "2c", "1/3", "2/3", 0.25], ["F", "4f", "1/3", "2/3", 0.0821]], "relaxed_in": "r²SCAN", "starting_structure": "a calculated one from the Alexandria database"}, "values": {"band_gap_eV": 5.31, "gap_type": "direct", "valence_top_at": "Γ", "conduction_bottom_at": "Γ", "least_direct_gap_eV": 5.31, "band_gap_with_spin_orbit_eV": 5.27}, "ground_state": {"method": "r²SCAN", "program": "dft", "energy_above_hull_meV_per_atom": 19, "band_gap_eV": 3.9, "magnetic_order": "none"}, "notes_on_the_results": {"notes": ["The gap with spin–orbit coupling is HSE06's, less the 0.04 eV that the coupling takes from the gap in r²SCAN on this structure.", "The remaining notes are on the crystal's structure and ground state.", "The crystal lies 19 meV per atom above another structure of this formula, one from our own calculations in space group R-3m."], "on_the_method": {"known_error": "In our tests on ten ionic halides to which it gave 4 to 6 eV, HSE06 was 1.1 to 2.6 eV narrower than the measured band gap."}}, "run_times": {"this_property": ["HSE06 single point with band energies (8 atoms, 32 k-points, bands at 2 k-points): 8 s on 16 vCPUs (Intel Xeon).", "r²SCAN+SOC single point with band energies (8 atoms, 50 k-points, with a search for the band edges over many further k-points): 9 s on 16 vCPUs (Intel Xeon).", "Together these used 4.5 vCPU-minutes.", "Of these, the runs added for a study of the band edges with spin–orbit coupling (methods run: r²SCAN+SOC) used 2.4 vCPU-minutes.", "A calculation may also rest on runs that weren't added for it."]}}